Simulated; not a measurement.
{"formula": "TmNiGa", "space_group": "Pnma", "property": "phonon-limited electrical resistivity", "method": {"name": "Harmonic phonons and their coupling to the electrons by linear response in r²SCAN, without spin–orbit coupling, and then the Boltzmann equation, whose result our own script scales to the converged plasma energy", "program": "our DFT code", "known_error": "In our tests it gave 0.35 to 1.6 times the measured resistivities of 37 compounds, and typically 0.85 times, but no crystal in those tests has 4f moments."}, "notes": ["The mesh of phonons stands for a supercell 11 Å wide. The electrons' smearing of 0.4 eV, with which the phonons were calculated, can hide a weak charge-density wave. For the sums over the Fermi surface, the phonons and their coupling were interpolated onto a much denser mesh.", "The resistivity that is given without an axis is the inverse of the conductivity's mean over directions, the mean free path is a mean too, and the plasma energy a root mean square.", "The mean free path isn't scaled to the converged plasma energy, and its convergence with the mesh for the Fermi surface wasn't checked. With an eighth of the points on the mesh for the Fermi surface, the resistivity comes out within 1%, and the wire's differs by under 1%. The full mesh's density of states is within 3% of the converged one. The phonons' own mesh wasn't refined. At q = (0, 0, 0.5), q = (0, 0.5, 0.5), q = (0.5, 0, 0.5) and q = (0.5, 0.5, 0.5) in the reciprocal axes of the cell that is given, where a distortion would double the primitive cell, the phonons are merely interpolated, so an instability there could be missed.", "The 4f moments of Tm, which would scatter the carriers too, are left out.", "In our tests on 20 superconductors, λ in r²SCAN was typically 1.5 times the value inferred from experiment.", "The remaining notes are on the crystal's structure and ground state.", "Tm is calculated as trivalent, with its 4f electrons held in the core, so their moment and levels are left out. Its PAW file is pslibrary's, regenerated with an added f projector that was set by agreement with VASP."], "caution": "The crystal's structure or ground state is in some doubt; see the notes after the results.", "values": {"resistivity_300K_microohm_cm": 41, "resistivity_by_axis_300K_microohm_cm": {"a": 38, "b": 32, "c": 66}, "resistivity_rise_300K_percent_per_K": 0.35, "resistivity_77K_microohm_cm": 8.0, "resistivity_of_8nm_wire_along_best_of_three_axes_300K_microohm_cm": 43, "current_weighted_mean_free_path_300K_nm": 4.2, "drude_lifetime_300K_fs": 8.6, "electronic_thermal_conductivity_by_wiedemann_franz_300K_W_per_m_K": 18, "plasma_energy_eV": 3.7, "plasma_energy_by_axis_eV": {"a": 3.8, "b": 4.3, "c": 2.9}, "root_mean_square_fermi_speed_1e6_m_per_s": 0.41, "states_of_both_spins_at_fermi_level_per_eV_per_atom": 0.53, "electron_phonon_coupling_lambda": 0.48, "transport_electron_phonon_coupling": 0.48, "phonon_energy_below_which_half_of_the_transport_coupling_lies_meV": 11, "phonon_energy_below_which_half_of_the_resistivity_at_77K_lies_meV": 9.4}, "structure": {"cell": {"a": 6.721, "b": 4.226, "c": 7.197}, "sites": [["Tm", "4c", 0.0169, 0.25, 0.1968], ["Ni", "4c", 0.2901, 0.25, 0.9059], ["Ga", "4c", 0.178, 0.25, 0.5783]], "relaxed_in": "r²SCAN", "starting_structure": "a calculated one from the Materials Project"}, "ground_state": {"method": "r²SCAN", "program": "our DFT code", "energy_above_hull_meV_per_atom": 0, "magnetic_order_without_4f_moments": "none"}, "notes_on_the_results": {"notes": ["In μΩ cm, the resistivity is 1207 times the transport coupling, λ_tr, over the square of the plasma energy in eV, times 0.98 for how fully 300 K excites the phonons, and times 1.01 for the rest: the current favours the states that scatter least, and the bands change within kT of the Fermi level. The rise with temperature and the value at 77 K are by Ziman's formula, which at 77 K lay 10 to 80% above the full Boltzmann equation in our tests.", "The wire is a square one along b, the best of three directions at right angles, whose walls scatter every electron diffusely. Wires in other directions may differ: in our two tests on cubic metals, they gave up to 7% more in NiAl, and about twice as much in ReO₃.", "The remaining notes are on the crystal's structure and ground state.", "Learned potentials relaxed some other structures of this formula and put them higher, and DFT didn't calculate them, so one may still be lower."]}, "run_times": {"this_property": ["Our DFT code, r²SCAN single point (12 atoms, 48 k-points): 14 s on 4 vCPUs (Intel Xeon).", "Our DFT code, r²SCAN single point (12 atoms, 450 k-points): 14 s on 16 vCPUs (Intel Xeon).", "Our DFT code, r²SCAN relaxation (12 atoms, 180 k-points, 3 steps): 8 s on 16 vCPUs (AMD EPYC).", "Our DFT code, r²SCAN DFPT electron–phonon coupling with its ground state, Boltzmann resistivity and Eliashberg equations (12 atoms, 216 k-points, 8-point q-mesh, 4,096-point fine k- and q-mesh): 86 min on 60 vCPUs (Intel Xeon).", "Together these used 86 vCPU-hours."]}}